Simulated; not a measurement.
{"film": "amorphous In–Ga–Zn oxide (In:Ga:Zn = 1:1:4)", "defect": "none", "method": "Plane-wave PAW DFT in VASP 6.6.1, with the potentials In_d, Ga_d_GW, Zn, O and H, at 450 eV, in a periodic amorphous cell of about 72 metal atoms, made self-consistent at the one k-point (¼, ¼, ¼). Each run begins with a rough one in PBEsol, which in a charged cell gives a BRMIX warning, as it starts from neutral atoms. Every run is a single point at a structure that r²SCAN relaxed in our DFT code, in a cell that a learned potential had quenched. r²SCAN and LAK are meta-GGAs, and HSE06 is a screened hybrid. A quadrupole coupling, as NMR sees it, is C_Q = eQV_zz/h, where V_zz is the largest principal value in size of the electric field gradient at the nucleus, with the atoms at rest and no spin. η is that tensor's asymmetry, from 0 to 1, and near 1 the sign of C_Q means little. Q is 2.85783 for ²H, −25.58 for ¹⁷O, 772 for ¹¹⁵In, 107 for ⁷¹Ga and 122 for ⁶⁷Zn, in mb (Pyykkö, Mol. Phys. 116, 1328, 2018), the last good to 8%. The cores are frozen, so their polarisation is left out. Semicore r²SCAN frees the s and p shells under the metals' d shells, with their _sv_GW potentials at 520 eV. In, Ga and Zn count as bonded to O within 2.65, 2.35 and 2.5 Å, and to H within 2.45, 2.2 and 2.25, and H to O within 1.3.", "film's_making": "The film is modelled by 6 cubic, periodic and stoichiometric cells of 156 atoms, with no surface and no hydrogen of their own. A learned potential cooled each from a melt, at 10 K/ps from 1,900 to 700 K, at no pressure. 2 more of this film's cells were dropped for beginning to crystallise. r²SCAN relaxed the cells to zero pressure, though a cube keeps a shear stress of about 1 GPa, and aged them: it put a vacancy (neutral, and +2) or a proton at each O, or a hydride beside each metal atom, relaxed, undid that and relaxed again, and kept any form that was over 0.04 eV lower with no O–O or metal–metal bond. A wider search can still find lower ones. A sputtered or ALD film isn't made so, and its structure may differ.", "known_errors": "Against PySCF's r²SCAN with all electrons in 11 small molecules, the gradients at In, Ga and Zn were on average 10 to 12% too small with the usual potentials, and 2 to 4% with semicore ones, which free the next s and p shells. With either they were about 4% too small at O, and 3% too large at H. In four cells of amorphous InGaZnO₄, semicore potentials raised In's by 10%, Ga's by 9% and Zn's by 4%. No value here is corrected for that. In five defects' cells with the usual potentials, a cutoff of 600 eV or four k-points moved an element's in r²SCAN by under 1% on average. No larger cell was tried, and no second code has repeated a film.", "lab_check": "Against seven measured couplings of Zn, Ga and O in crystalline oxides and hydroxides, r²SCAN's median miss was 20%, which misses our bar of 15%, LAK's 20% and HSE06's 18%. r²SCAN's were 20 to 26% too small at three Ga, 43% at the one Zn, and up to 17% too large at three O. With semicore potentials, which we tried afterwards, its median miss was 18%. We found none at In or H, or in a film.", "summary_of": "Quadrupole couplings", "density_g/cm³": 5.7, "cells": 6, "the mean size of ¹¹⁵In's C_Q over a cell's atoms, in MHz": {"values": 6, "mean": {"r²SCAN": 201, "LAK": 199, "HSE06": 213, "semicore r²SCAN": 221}, "standard_deviation": {"r²SCAN": 22, "LAK": 22, "HSE06": 23, "semicore r²SCAN": 23}, "least": {"r²SCAN": 172, "LAK": 171, "HSE06": 183, "semicore r²SCAN": 188}, "most": {"r²SCAN": 235, "LAK": 233, "HSE06": 249, "semicore r²SCAN": 256}}, "the mean size of ¹⁷O's C_Q over a cell's atoms, in MHz": {"values": 6, "mean": {"r²SCAN": 3.07, "LAK": 2.9, "HSE06": 3.2, "semicore r²SCAN": 3.07}, "standard_deviation": {"r²SCAN": 0.08, "LAK": 0.06, "HSE06": 0.08, "semicore r²SCAN": 0.08}, "least": {"r²SCAN": 2.97, "LAK": 2.82, "HSE06": 3.09, "semicore r²SCAN": 2.96}, "most": {"r²SCAN": 3.19, "LAK": 3.0, "HSE06": 3.32, "semicore r²SCAN": 3.19}}, "the mean size of ⁶⁷Zn's C_Q over a cell's atoms, in MHz": {"values": 6, "mean": {"r²SCAN": 20.1, "LAK": 20.4, "HSE06": 20.6, "semicore r²SCAN": 20.9}, "standard_deviation": {"r²SCAN": 1.6, "LAK": 1.6, "HSE06": 1.6, "semicore r²SCAN": 1.7}, "least": {"r²SCAN": 18.3, "LAK": 18.6, "HSE06": 18.8, "semicore r²SCAN": 18.8}, "most": {"r²SCAN": 22.3, "LAK": 22.7, "HSE06": 22.9, "semicore r²SCAN": 23.3}}, "the mean size of ⁷¹Ga's C_Q over a cell's atoms, in MHz": {"values": 6, "mean": {"r²SCAN": 14.4, "LAK": 14.5, "HSE06": 15.1, "semicore r²SCAN": 15.9}, "standard_deviation": {"r²SCAN": 1.4, "LAK": 1.4, "HSE06": 1.4, "semicore r²SCAN": 1.5}, "least": {"r²SCAN": 12.0, "LAK": 12.0, "HSE06": 12.5, "semicore r²SCAN": 13.3}, "most": {"r²SCAN": 15.6, "LAK": 15.6, "HSE06": 16.3, "semicore r²SCAN": 17.2}}}